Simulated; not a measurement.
{"formula": "FeNi4Ir", "space_group": "Cmmm", "property": "orbital make-up of the electronic states", "method": {"name": "r²SCAN, with Löwdin's projections of the states", "program": "our DFT code", "known_error": "In our tests on 61 crystals, our DFT code and VASP agreed within 0.05 eV on a centre and 1 point on a share nine times in ten, but another choice of orbitals often changes a share by 10 to 60% of itself, and typically moves a centre by 0.1 eV, or by 0.3 for an early metal's d and 0.7 for a metal's p."}, "notes": ["Our DFT code projects the states on free atoms' orbitals, made orthogonal by Löwdin's method, and our own script averages over energy, so counts and shares are approximate.", "A shell's centre is the mean energy of the middle 80% of its filled states, over all its element's atoms, and its marks are the means around their 10% and 90% points. Its count includes its share of the bonds, so a formally empty shell has one too.", "Energies are from the Fermi level, and states are counted down to −12 eV. A shell may have gaps between its marks, so its centre is a mean and needn't be a level. Weight in a distant band can pull a mark far out, and the centre too.", "Densities of states are of both spins, and are converged to about 5%, except beside narrow peaks and in dips. Those at the Fermi level are averaged over about 0.1 eV, so beside a steep edge they take in its tail.", "The rest of the states lies in shells that aren't named, such as most elements' outer s, or in no orbital, as between the atoms. Most metals' empty p shells aren't projected on, so their neighbours' counts and shares take in part of that weight.", "These states are calculated without spin–orbit coupling, which would split Ir 5d.", "The remaining notes are on the crystal's structure and ground state.", "r²SCAN puts the magnetic metals Cr, Fe and Co too low in energy beside many of their compounds, so one that has been made can seem unstable, most of all where that element is among its competing phases.", "r²SCAN can give a metal moments that are too large, or that the real one lacks, and can choose the wrong order."], "values": {"filled_shells": {"Fe 3d": {"electrons_per_atom": 6.5, "centre_eV": -3.6, "lower_mark_eV": -5.7, "upper_mark_eV": -1.1}, "Ni 3d": {"electrons_per_atom": 8.8, "centre_eV": -2.25, "lower_mark_eV": -4.3, "upper_mark_eV": -0.7}, "Ir 5d": {"electrons_per_atom": 8.2, "centre_eV": -3.39, "lower_mark_eV": -5.7, "upper_mark_eV": -0.7}}, "states_at_the_fermi_level_per_eV_per_atom": 0.57, "mean_states_per_eV_per_atom_in_ranges_from_the_fermi_level": {"−1.5 to 0 eV": 1.61, "−0.3 to 0 eV": 0.76, "0 to 0.3 eV": 0.63, "0 to 1.5 eV": 0.81}, "shares_at_the_fermi_level_percent": {"Ni 3d": 68, "Ir 5d": 13, "Fe 3d": 7, "the rest": 12}, "states_at_the_fermi_level_per_eV_per_atom_of_its_element": {"Fe 3d": 0.25, "Ni 3d": 0.58, "Ir 5d": 0.44}}, "structure": {"cell": {"a": 3.593, "b": 10.696, "c": 3.593}, "sites": [["Fe", "2a", 0, 0, 0], ["Ni", "4i", 0, 0.3299, 0], ["Ni", "4j", 0, 0.1707, 0.5], ["Ir", "2c", 0.5, 0, 0.5]], "relaxed_in": "r²SCAN", "starting_structure": "a calculated one from the Alexandria database"}, "ground_state": {"method": "r²SCAN", "program": "our DFT code", "energy_above_hull_meV_per_atom": 27, "magnetic_order": "ferromagnetic"}, "notes_on_the_results": {"notes": ["Within 1.5 eV of the Fermi level the density of states, per eV and atom and averaged over about 0.1 eV, is highest (2.43) at −1.40 eV. Within 1.5 eV of the Fermi level it is lowest (0.56) at +0.05 eV."]}, "run_times": {"this_property": ["Our DFT code, r²SCAN single point with density of states (6 atoms, 10×10×10 k-mesh, 6,498-point k-mesh for the density of states, spin-polarised): 56 s on 16 vCPUs (AMD EPYC)."]}}